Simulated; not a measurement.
{"formula": "PdSi3P2", "space_group": "P1", "property": "Seebeck coefficient against doping and temperature", "of": {"carriers": "holes"}, "method": {"name": "Boltzmann equation at a constant relaxation time, on HSE06's bands with spin–orbit coupling, as our own script fitted them to its levels and r²SCAN's", "program": "The DFT code and BoltzTraP2 26.3.1", "known_error": "In our tests on five undoped semimetals at 300 K, it had the wrong sign in two, and missed the measured coefficients by 8 to 79 μV/K, while it gave another, Fe₂VAl, a false gap of about 1 eV. In later tests with the DFT code on ScAs and WSi₂, whose bands overlap by over 1 eV, it had the right signs, and missed their small coefficients by up to 7 μV/K. In our tests on 16 doped crystals with gaps under 1 eV in r²SCAN, it missed 66 measured coefficients by 20 μV/K in the median, and nine in ten by under 70. Our checks add no k-points between the lines that a note describes, so a value can occasionally be off by several times what they show, above all where many bands cross near an edge, as in a supercell."}, "notes": ["The undoped values hang on the gap, and the coefficient above all on the assumption that electrons and holes have the same relaxation time. At 300 K they hold only for a perfect crystal, since a real one's defects can outnumber so few carriers.", "Each mass is that of one parabolic band with as many holes and the same conductivity or Seebeck coefficient. Those are of the holes alone, and count the undoped crystal's own among them.", "The values without an axis are for grains of all orientations side by side. In so low a symmetry the axes are the conductivity's principal ones, which are found anew at each doping and temperature.", "While one sign of carrier conducts, the coefficient depends on how the relaxation time changes with energy, and not on its length. The second set of values has scattering in proportion to the density of states, which in doped crystals missed measurements by more, nearly always falling short, and sometimes had the wrong sign.", "The highest power factor is sought among the dopings of 10¹⁷ to 10²¹ per cm³ that give the coefficient the carriers' own sign, and leave the Fermi level within 0.5 eV of the gap.", "Doping only moves the Fermi level in the static crystal's bands, which is crude at 10²¹ per cm³. Phonon drag and polarons are left out, and whether the crystal can be so doped or so heated isn't calculated."], "caution": "Some of these results are doubtful; see the notes after them.", "structure": {"cell": {"a": 4.85, "b": 5.545, "c": 8.098, "alpha": 91.87, "beta": 93.23, "gamma": 108.1}, "sites": [["Pd", "1a", 0, 0, 0], ["Pd", "1a", 0.1436, 0.2787, 0.4409], ["Si", "1a", 0.2051, 0.736, 0.8371], ["Si", "1a", 0.32, 0.0296, 0.2464], ["Si", "1a", 0.4994, 0.3067, 0.6749], ["Si", "1a", 0.7111, 0.6155, 0.111], ["Si", "1a", 0.8085, 0.2443, 0.1962], ["Si", "1a", 0.8124, 0.8882, 0.5132], ["P", "1a", 0.3404, 0.4058, 0.921], ["P", "1a", 0.4399, 0.6766, 0.3257], ["P", "1a", 0.6425, 0.9798, 0.7578], ["P", "1a", 0.9401, 0.5543, 0.6038]], "relaxed_in": "r²SCAN", "starting_structure": "a calculated one from the Alexandria database"}, "values": {"net_doping_per_cm3": [1e+18, 1e+19, 1e+20, 1e+21], "seebeck_coefficient_microvolt_per_K": {"300 K": [470, 281, 126, 39], "600 K": [185, 378, 206, 79], "900 K": [-28, 194, 260, 113]}, "seebeck_coefficient_with_scattering_by_density_of_states_microvolt_per_K": {"300 K": [368, 185, 66, -7], "600 K": [-196, 245, 125, 8], "900 K": [-211, -128, 149, 34]}, "seebeck_coefficient_by_axis_microvolt_per_K": {"best conducting": {"300 K": [469, 280, 124, 37], "600 K": [315, 380, 202, 74], "900 K": [-140, 296, 256, 105]}, "second": {"300 K": [473, 284, 128, 42], "600 K": [-41, 365, 211, 85], "900 K": [92, 21, 262, 121]}, "third": {"300 K": [468, 281, 131, 45], "600 K": [322, 391, 216, 91], "900 K": [45, 252, 275, 127]}}, "conductivity_over_relaxation_time_1e18_per_ohm_m_s": {"300 K": [0.088, 0.87, 8.2, 51], "600 K": [0.17, 0.76, 7.1, 48], "900 K": [1.0, 1.1, 6.0, 44]}, "conductivity_over_relaxation_time_by_axis_1e18_per_ohm_m_s": {"best conducting": {"300 K": [0.17, 1.7, 16, 92], "600 K": [0.27, 1.4, 13, 85], "900 K": [1.5, 1.7, 11, 77]}, "second": {"300 K": [0.061, 0.61, 5.9, 39], "600 K": [0.19, 0.56, 5.2, 37], "900 K": [1.2, 1.1, 4.5, 34]}, "third": {"300 K": [0.034, 0.33, 3.1, 22], "600 K": [0.058, 0.3, 2.9, 21], "900 K": [0.33, 0.42, 2.5, 20]}}, "undoped_seebeck_coefficient_microvolt_per_K": {"300 K": -123, "600 K": -57, "900 K": -56}, "undoped_seebeck_coefficient_with_scattering_by_density_of_states_microvolt_per_K": {"300 K": -478, "600 K": -294, "900 K": -214}, "undoped_seebeck_coefficient_by_axis_microvolt_per_K": {"best conducting": {"300 K": -230, "600 K": -184, "900 K": -175}, "second": {"300 K": -76, "600 K": 49, "900 K": 82}, "third": {"300 K": 241, "600 K": 155, "900 K": 14}}, "undoped_conductivity_over_relaxation_time_1e18_per_ohm_m_s": {"300 K": 0.0017, "600 K": 0.17, "900 K": 1.0}, "undoped_conductivity_over_relaxation_time_by_axis_1e18_per_ohm_m_s": {"best conducting": {"300 K": 0.0025, "600 K": 0.25, "900 K": 1.5}, "second": {"300 K": 0.0021, "600 K": 0.21, "900 K": 1.2}, "third": {"300 K": 0.00047, "600 K": 0.047, "900 K": 0.33}}, "undoped_carriers_of_each_sign_per_cm3": {"300 K": 7500000000000000.0, "600 K": 8.3e+17, "900 K": 5.8e+18}, "fermi_level_below_the_valence_band_top_eV": {"300 K": [-0.06, 0.0, 0.09, 0.29], "600 K": [-0.18, -0.08, 0.05, 0.27], "900 K": [-0.23, -0.18, -0.01, 0.24]}, "conductivity_mass_in_electron_masses": {"300 K": [0.32, 0.32, 0.34, 0.55], "600 K": [0.37, 0.38, 0.4, 0.59], "900 K": [0.45, 0.45, 0.47, 0.65]}, "seebeck_mass_in_electron_masses": {"300 K": [0.83, 0.88, 1.0, 1.3], "600 K": [1.0, 1.0, 1.1, 1.4], "900 K": [1.2, 1.2, 1.2, 1.4]}, "highest_power_factor_over_relaxation_time_1e10_W_per_m_K2_s": {"300 K": 13, "600 K": 34, "900 K": 58}, "doping_at_that_power_factor_per_cm3": {"300 K": 1e+20, "600 K": 3e+20, "900 K": 6e+20}, "seebeck_coefficient_at_that_power_factor_microvolt_per_K": {"300 K": 124, "600 K": 141, "900 K": 144}, "gap_of_these_bands_eV": 0.35}, "ground_state": {"method": "r²SCAN", "program": "dft", "energy_above_hull_meV_per_atom": 7, "magnetic_order": "none"}, "notes_on_the_results": {"notes": ["The bands are r²SCAN's, corrected by a fit to HSE06's own levels at 55 k-points. Near the edges the fit misses a point that is left out of it by about 5 meV, on average.", "The bands have a gap of 0.35 eV.", "Within 0.3 eV of their top, the valence bands have maxima at a point near k = (−0.6, 0.36, 0.21) (2 valleys), at a point near k = (0.37, 0.13, 0.42) (2 valleys, in one spin–orbit branch, 0.05 eV lower) and at a point near k = (0.36, 0.13, 0.4) (2 valleys, in one spin–orbit branch, 0.07 eV lower). Here k is in the reciprocal axes of the conventional cell. Valleys with a barrier of under 15 meV between them count as one. Where the coupling parts the spins, a valley that is named for a point may lie beside it. Where two bands cross, the interpolation can make the crossing look like a valley.", "The sums count the calculated bands' states within 1.2 eV of the band edges, with BoltzTraP2's limit on the Fermi function's argument (fd._FD_XMAX) set to 60. For the second set, our script finds the mean squared velocity at each energy in bins of 0.005 meV, on up to eight randomly shifted k-meshes.", "BoltzTraP2 interpolated the bands from 2,486 k-points that symmetry leaves distinct, and misses further points near the edges by about 1 meV. The crystal's lattice planes lie up to 8.1 Å apart, so each k-point near a band edge was put on a line of 16 across the zone, at right angles to those planes. As a check, the sums were repeated with lines of half as many, and with a Fourier series that is smoother from one line to the next, each time with other random shifts. That changes the given tables of Seebeck coefficients and conductivities by 4% or less, with a coefficient's size taken as at least 86 μV/K and at most 500.", "The undoped crystal's own electrons and holes change the coefficient by 10 μV/K or more up to 10¹⁹ per cm³ at 600 K and up to 10¹⁹ at 900 K, and the second set's often at heavier doping and lower temperature too. Those values, of which some even have their sign reversed, hang on the gap, and on giving electrons and holes the same relaxation time.", "The remaining notes are on the crystal's structure and ground state.", "In r²SCAN, a gap as narrow as this crystal's is often half the real one, or less."]}, "run_times": {"this_property": ["r²SCAN+SOC single point with band energies, 8 runs (12 atoms, 100 k-points): from 16 s (bands at 14 k-points) to 44 s (bands at 155 k-points) on 16 vCPUs (AMD EPYC), summing to 4.4 min.", "Gaussian-process model of a hybrid's correction to the bands, 3 runs: 2 s each on 4 vCPUs (AMD EPYC), summing to 6 s.", "HSE06+SOC single point with band energies, 2 runs (12 atoms, 24 k-points, light settings): 2.0 min (bands at 23 k-points) and 2.2 min (bands at 18 k-points) on 16 vCPUs (AMD EPYC).", "r²SCAN+SOC single point with band energies, 11 runs (12 atoms, 100 k-points): from 61 s to 1.9 min (both of those: bands at 169 k-points) on 16 vCPUs (Intel Xeon), summing to 14 min.", "BoltzTraP2, band interpolation and Boltzmann transport, 3 runs (12 atoms, 12 bands): from 48 s (1,974 irreducible k-points) to 83 s (2,486 irreducible k-points) on 4 vCPUs (AMD EPYC), summing to 3.3 min.", "BoltzTraP2, band interpolation and search for valleys (12 atoms, 12 bands, 634 irreducible k-points): 13 s on 4 vCPUs (AMD EPYC).", "Together these used 6.3 vCPU-hours."]}}